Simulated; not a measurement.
{"formula": "Sr2CdGe2OS6", "space_group": "P-42_1m", "property": "the gap, split-off energies, and Rashba and valley splittings of an insulator", "method": {"name": "a study of the band edges with spin–orbit coupling, starting from the crystal as relaxed in r²SCAN", "program": "dft", "settings": {"functional": "r2SCAN"}, "run_in": "r²SCAN with spin–orbit coupling", "as_run": ["The DFT code calculated the crystal again in r²SCAN with spin–orbit coupling, self-consistently and with no atom moved."], "in_general": "The DFT code finds the band edges self-consistently with spin–orbit coupling, on the ground state's structure. A Rashba or other linear coefficient is half the slope at which the spins' branches part, from where time reversal joins them. In r²SCAN, split-off energies lie typically 5% under the measurements in Carrier and Wei (arXiv:cond-mat/0403409). One giant Rashba splitting matches Sakano's photoemission (arXiv:1205.3005). The gaps are too narrow. The DFT code gives the levels and spins. Our own scripts take their differences and slopes, and take the crystal field out of a split-off energy by Hopfield's model."}, "notes": ["The DFT code calculated the crystal again in r²SCAN with spin–orbit coupling, self-consistently and with no atom moved."], "structure": {"cell": {"a": 9.665, "c": 6.24}, "sites": [["Sr", "4e", 0.1558, 0.6558, 0.4875], ["Cd", "2a", 0, 0, 0], ["Ge", "4e", 0.3762, 0.8762, 0.0951], ["O", "2c", 0, 0.5, 0.788], ["S", "4e", 0.3664, 0.8664, 0.7507], ["S", "8f", 0.0623, 0.1848, 0.7345]], "relaxed_in": "r²SCAN", "starting_structure": "a measured one from the Crystallography Open Database"}, "values": {"band_gap_with_spin–orbit_coupling_in_r²SCAN_in_eV": 2.89, "split-off_energy_of_the_valence_edge_in_r²SCAN_in_eV": null, "spin_splitting_at_the_valence_edge_in_r²SCAN_in_meV": 0, "linear_coefficient_of_the_valence_edge's_spin_splitting_in_r²SCAN_in_eV_Å": 0.03, "share_of_Rashba's_pattern_in_the_valence_edge's_spins_in_r²SCAN_in_%": 0, "share_of_the_valence_edge's_spins_on_one_axis_in_r²SCAN_in_%": null, "overall_share_of_the_valence_edge's_spins_on_one_axis_in_r²SCAN_in_%": null, "split-off_energy_of_the_conduction_edge_in_r²SCAN_in_eV": null, "spin_splitting_at_the_conduction_edge_in_r²SCAN_in_meV": 0, "linear_coefficient_of_the_conduction_edge's_spin_splitting_in_r²SCAN_in_eV_Å": 0.0, "share_of_Rashba's_pattern_in_the_conduction_edge's_spins_in_r²SCAN_in_%": 0, "share_of_the_conduction_edge's_spins_on_one_axis_in_r²SCAN_in_%": null, "overall_share_of_the_conduction_edge's_spins_on_one_axis_in_r²SCAN_in_%": null, "valley_splitting_of_the_valence_edge_in_r²SCAN_in_meV": 0}, "notes_on_the_results": {"notes": ["Band gap with the coupling: 2.89 eV, indirect, from Z to Γ, against 2.90 eV without it. At the conduction edge's k-point the direct gap is only 71 meV wider.", "Without the coupling, neither edge is a threefold level that lies clear of the other bands, so no split-off energy is given.", "Spins at the valence edge: the band's two branches lie within 1 meV of each other. Near Z they have no splitting that is linear in k, or one with a coefficient under 0.05 eV Å. The fit gives about 0.025, which is too small for this tool to resolve.", "Spins at the conduction edge: the band's two branches lie within 1 meV of each other. Near Γ they have no splitting that is linear in k, or one with a coefficient under 0.05 eV Å."]}, "run_times": {"this_calculation": ["r²SCAN+SOC single point with band energies (24 atoms, 16 k-points, with a search for the band edges over many further k-points): 2.2 min on 16 vCPUs (AMD EPYC)."]}}